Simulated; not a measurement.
{"formula": "Cu2In2SiS6", "space_group": "Cc", "property": "lattice thermal conductivity", "of": {"temperature_K": 600}, "method": {"name": "the phonons' Boltzmann equation with three-phonon, four-phonon and isotope scattering, and wave-like tunnelling between branches, on forces from r²SCAN", "program": "The DFT code, phono3py 4.13 and FourPhonon 1.3, with our own scripts for the force constants", "known_error": "In our tests near 300 K, some in PBEsol, crystals that were too anharmonic for this method or had imaginary modes came out at 0.3 to 4 times the measured value."}, "notes": ["The crystal is taken as perfectly ordered, and any mixing of its elements on one kind of site, as in a solid solution, would usually lower the conductivity, and greatly if their masses differ widely.", "An element's sites are numbered in the order in which the structure lists them.", "Wavevectors q are in the reciprocal axes of the conventional cell.", "The remaining notes are on the crystal's structure and ground state.", "r²SCAN puts Cu's and Ag's filled d levels too high, so such a compound's gap is typically 0.6 to 1.1 eV too narrow, and can close."], "caution": "Some of these results are doubtful; see the notes after them.", "values": {"conductivity_W_per_m_K": null}, "structure": {"cell": {"a": 11.919, "b": 6.812, "c": 12.011, "beta": 110.34}, "sites": [["Cu", "4a", 0, 0.1156, 0], ["Cu", "4a", 0.2008, 0.2714, 0.6548], ["In", "4a", 0.0167, 0.3814, 0.3053], ["In", "4a", 0.3416, 0.0711, 0.9984], ["Si", "4a", 0.267, 0.2407, 0.2401], ["S", "4a", 0.0196, 0.2276, 0.4967], ["S", "4a", 0.1906, 0.2607, 0.0536], ["S", "4a", 0.1947, 0.0119, 0.7912], ["S", "4a", 0.2143, 0.5, 0.3048], ["S", "4a", 0.3824, 0.2496, 0.6087], ["S", "4a", 0.4546, 0.242, 0.3069]], "relaxed_in": "r²SCAN", "starting_structure": "a calculated one from the Materials Project"}, "ground_state": {"method": "r²SCAN", "program": "dft", "energy_above_hull_meV_per_atom": 47, "magnetic_order": "none"}, "notes_on_the_results": {"notes": ["The conductivity isn't settled, since at 600 K the calculated widths of its phonons are on average 16.9% of their frequencies, counting none as over 100%, and we trust this perturbation theory only up to 8%. Without four-phonon scattering, whose calculated rates are unsure once they are so high, the mean width would be 10.7%. The fitted force constants give no imaginary phonon.", "The solution itself came to 0.67 W/(m K), as a mean over directions. That and the figures below may be far off, and count as no values. In our tests, crystals that were too anharmonic mostly came out at 0.4 to 0.9 times their measured conductivities, but CuI at 4 times. The force constants were fitted to the forces in 142 randomly displaced supercells, with Born charges found by perturbation theory with r²SCAN.", "By direction, the solution came to 0.68 W/(m K) along a, 0.62 along b and 0.70 along c.", "The heat capacity is 1.93 MJ/(m³ K). In displacements as large as classical thermal motion's, the cubic forces are 27% of the harmonic ones. The strongest bonds set that figure, which says little of a loosely held atom. Over all the modes, most of which carry little heat, the phonons' widths are on average 16.9% of their frequencies, and would be 10.7% without four-phonon scattering. Four-phonon collisions make 24% of the scattering of those that carry the heat.", "Half of the heat is carried by phonons below 27 cm⁻¹, and nine tenths below 50, in a spectrum that reaches 589 and whose widest gap runs from 437 to 530. Half is carried by free paths of over 23 nm, in modes that hold 0.21% of the heat capacity. Half is carried by phonons that are faster than 2.2 km/s, and half by those that live longer than 8.9 ps. These medians follow whichever modes still carry the heat, so more scattering can raise them.", "By frequency, in steps of 20 cm⁻¹ from zero, the shares of the heat are 27, 54, 12, 1, 1, 0, 0, 1 and 1%, with 5% above 180. By branch, counted from the lowest at each wavevector, the first 6 carry 35, 33, 21, 1, 2 and 0%, and the other 60 together 8%.", "These are the 8 modes with the largest shares of the heat on this mesh of 350 wavevectors, each with its number of equivalent wavevectors, its frequency, speed and lifetime, and their joint share: branch 2 at q = (0, 0, 1/5), ×2, 15 cm⁻¹, 2.6 km/s, 38 ps, 5.2%; branch 1 at q = (1/5, 0, 0), ×2, 13 cm⁻¹, 2.2 km/s, 50 ps, 4.9%; branch 3 at q = (0, 0, 1/5), ×2, 27 cm⁻¹, 4.3 km/s, 12 ps, 4.4%; branch 1 at q = (0, 0, 1/5), ×2, 14 cm⁻¹, 2.3 km/s, 36 ps, 3.9%; branch 1 at q = (0, 1/7, 0), ×2, 16 cm⁻¹, 2.2 km/s, 26 ps, 3.4%; branch 2 at q = (0, 1/7, 1/5), ×4, 24 cm⁻¹, 2.5 km/s, 12 ps, 3.1%; branch 3 at q = (0, 1/7, 0), ×2, 30 cm⁻¹, 3.9 km/s, 7.3 ps, 2.9%; branch 2 at q = (1/5, 1/7, 0), ×4, 24 cm⁻¹, 2.4 km/s, 12 ps, 2.9%. The modes nearest Γ also stand for the longer waves that the mesh misses, so their shares, and those of the lowest frequencies, depend on the mesh. The four-phonon rates are sampled at random, so the lifetime and share of a mode that is scattered mostly that way can be far off.", "It would be 22% higher without four-phonon scattering, the same with one isotope of each element, and the same by relaxation times. Tunnelling between modes gives 38% of it, or 0.25 W/(m K), which is left out of the shares of the heat above. Our own correction for the longest sound waves, which phono3py's mesh samples poorly, gives 15% of the conductivity. In grains of 100 nm, whose walls scatter every phonon, it is 0.57 W/(m K), or 85% as much. That includes 0.25 W/(m K) of tunnelling, which was calculated again with the walls' scattering added to the modes' widths. Of the heat in those grains, tunnelling aside, half is carried below 30 cm⁻¹ and nine tenths below 65, and the lowest three branches carry 85%. With tunnelling, the conductivity within such a grain is 0.58 W/(m K) along a, 0.53 along b and 0.58 along c. Tunnelling isn't calculated again for the mean values without four-phonon scattering and with one isotope of each element, but is held at 0.25 W/(m K).", "By the fitted force constants, the lowest optical mode at Γ is 49 cm⁻¹, with 44% of its kinetic energy on In (29% on In2 and 15% on In1), 34% on Cu (18% on Cu1 and 16% on Cu2) and 22% on S; and the lowest mode of the waves that double the cell, at q = (0, 0, 1/2), is 32 cm⁻¹, with 42% of its kinetic energy on In (23% on In1 and 20% on In2), 29% on S and 25% on Cu (14% on Cu1 and 11% on Cu2). Under 40 cm⁻¹ the fit can be off by tens of cm⁻¹, and can hide a weak instability. A mode can be low because its atoms are heavy, so these shares needn't show which atom is held most loosely.", "At 600 K its phonons are strongly damped. Heat then also shifts their frequencies, which is left out, and can change the value by a third or more.", "A separate calculation of its harmonic spectrum, by frozen waves, found no imaginary mode at its own wavevectors."]}, "run_times": {"this_property": ["Drawing of randomly displaced supercells: 3 s on 4 vCPUs (AMD EPYC).", "r²SCAN single point, 146 runs: from 13 s (66 atoms, 6 k-points) to 45 s (110 atoms, 2×2×2 k-mesh) on 16 vCPUs, summing to 60 min.", "r²SCAN DFPT permittivity and Born charges with their ground state (22 atoms, 98 k-points, further k-points of its own for the field's response): 4.5 min on 16 vCPUs (AMD EPYC).", "phono3py and FourPhonon, phonon Boltzmann transport with three-phonon scattering and randomly sampled four-phonon processes, after a fit of force constants to given forces (22 atoms, 350 three-phonon q-points): 17 min on 16 vCPUs (AMD EPYC).", "Together these used 22 vCPU-hours."]}}